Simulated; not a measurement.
{"formula": "Ti3O3N2", "space_group": "Cmcm", "property": "point defect", "of": {"defect": "O vacancy", "site": ["O", "8f", 0, 0.0449, 0.118]}, "method": {"name": "r²SCAN supercell at one k-point, searched from several starting structures in PBEsol, corrected for its size, and set against HSE06's band edges", "program": "VASP 6.6.1, with our DFT code for the band edges and the permittivity, and pydefect 0.10.1 for the correction", "known_error": "Seven anion vacancies' levels were 0.6 eV from measured ones on average; formation energies were 0.5 eV off for Schottky and Frenkel pairs, nearly all in halides, and a like calculation of neutral oxygen vacancies was 0.8 eV off."}, "notes": ["In such a compound of Ti, HSE06's gap may be too wide as well as too narrow, and the levels' depths err with it. The edges' error also passes into the formation energies of charged states, and of those with a shallow or localised carrier.", "The remaining notes are on the crystal's structure and ground state.", "The gap in r²SCAN is typically 20 to 30% too narrow, by our tests."], "caution": "Some of these results are doubtful; see the notes after them.", "values": {"host_band_gap_eV": 2.73, "stable_charges": [2, 1, 0], "further_charges_may_be_stable": true, "transition_levels": [{"charges": "+2/+1", "above_valence_band_eV": 2.69, "below_conduction_band_eV": 0.04, "kind": "shallow donor"}, {"charges": "+1/0", "above_valence_band_eV": 2.72, "below_conduction_band_eV": 0.01, "kind": "shallow donor"}], "formation_energy_with_fermi_level_at_valence_band_top_eV": {"+2": -2.3, "+1": 0.39, "0": 3.11}, "formation_energy_with_fermi_level_in_mid_gap_eV": 0.43, "growth_for_these_energies": {"chemical_potentials_from_elements_at_0_K_eV": {"O": -3.0}, "in_equilibrium_with": ["the phases into which the crystal would decompose, in its place", "solid Ti₈N₉ from our own calculations", "solid TiO₂ from the Materials Project"]}}, "structure": {"cell": {"a": 3.814, "b": 9.749, "c": 9.833}, "sites": [["Ti", "4c", 0, 0.1992, 0.25], ["Ti", "8f", 0, 0.1433, 0.5528], ["O", "4c", 0, 0.7511, 0.25], ["O", "8f", 0, 0.0449, 0.118], ["N", "8f", 0, 0.3071, 0.0772]], "relaxed_in": "r²SCAN", "starting_structure": "a calculated one from the Materials Project"}, "ground_state": {"method": "r²SCAN", "program": "our DFT code", "energy_above_hull_meV_per_atom": 14, "magnetic_order": "none"}, "notes_on_the_results": {"notes": ["Charges from +2 to 0 were calculated, in a supercell of 80 atoms whose images lie 9.7 Å apart. There, at one mean-value k-point, away from Γ, VASP relaxed six defect structures with PBEsol, and then, with r²SCAN, the best at each charge that the defect held. A relaxation stops, often at its first step in the second functional, once it is predicted to gain under 4 meV more in the first or 8 meV in the second, and that gain is counted. One that runs out of steps may have up to 50 meV left. The size correction (after Kumagai and Oba) uses a static permittivity of 22 to 58 by axis. Of two sites it is on the one that is lowest at a charge of +2, by 0.54 eV in PBEsol. Its other charges were started only there, and on another site its levels may differ.", "Aligned by the mean electrostatic potential, HSE06's valence-band top lies 0.39 eV below r²SCAN's, and its conduction-band bottom 0.50 eV above r²SCAN's, whose gap is 1.85 eV with the supercell's settings. Unless it is said below, a deep level stays put while those edges move, so its depth changes by that edge's shift.", "The level (+2/+1) is shallow: no deeper state of its electron was found by a search that began in PBEsol, and a hydrogen-like model with a calculated band mass of 1 free-electron masses binds it by roughly 0.042 eV. The level (+1/0) is shallow: no deeper state of its electron was found by a search that began in PBEsol, and a hydrogen-like model with a calculated band mass of 1 free-electron masses binds it by roughly 0.011 eV.", "At a charge of +2, its 3 nearest Ti (at first 1.93 to 1.99 Å away) move about 0.25 Å outwards.", "By these energies the crystal can't form from N₂ and O₂ at 1000 K and 1 bar (−1.03 eV for N and −1.10 eV for O), so, of the growths that its competing phases allow, the one that needs the least of those gases is taken, whether or not it is the best. These energies put the crystal 13 meV per atom above its competing phases of other formulas, which is within the functional's error, so it is taken as level with them, which narrows the chemical potentials' range or fixes them.", "No run was made at a negative charge, since the search stops where PBEsol shows no level of the defect's own for more electrons, so such a state isn't ruled out.", "With the Fermi level at the conduction-band bottom, N on O's site and a distant vacancy of N together cost 0.9 eV less, so there this vacancy may turn into such a pair.", "With the Fermi level less than 1.15 eV above the valence-band top its energy is below zero, so it would form until it had pushed the Fermi level back.", "Another form of this crystal is 4 meV per atom lower, so this one may be unstable to a distortion that this supercell can't hold."]}, "run_times": {"this_property": ["Our DFT code, r²SCAN single point (16 atoms, 48 k-points): 15 s on 4 vCPUs (Intel Xeon).", "Our DFT code, HSE06 single point with band energies (16 atoms, 81 k-points, bands at 3 k-points): 98 s on 16 vCPUs (AMD EPYC).", "Our DFT code, r²SCAN single point with band energies (16 atoms, 108 k-points, bands at 4 k-points): 11 s on 4 vCPUs (AMD EPYC).", "Our DFT code, r²SCAN DFPT Γ-point phonons, permittivity and Born charges with their ground state (16 atoms, 80 k-points, further k-points of its own for the field's response): 36 s on 16 vCPUs (AMD EPYC).", "pydefect, finite-size charge corrections, 9 runs: 2 to 3 s each on 4 vCPUs (AMD EPYC), summing to 26 s.", "Its runs, timed or not, include those on the perfect crystal, and any on an element, but not those behind its hull of competing phases."]}}